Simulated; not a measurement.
{"reaction": "[CrF(H₂O)₅]²⁺ + F⁻ ⇌ [CrF₂(H₂O)₄]⁺ + H₂O", "what": "Binding of F⁻, to give Cr(III) with 2 × fluoride, at a net charge of +1", "ligand": {"name": "fluoride", "as_a_neutral_molecule": "HF", "SMILES_without_its_movable_protons,_and_with_its_donors_numbered": "[F-:1]"}, "about": "An equilibrium in water at 25 °C and infinite dilution, of the sort that decides what wet etches, cleans and polishes dissolve and keep in solution. A complex here has one central atom, and is given in its lowest form found, with whatever number of bound waters that has. Ions and ligands are crossed to fill series, so many of these species would really precipitate, polymerise or react further, or form too slowly to be seen, and none of that is considered.", "series": ["Binding of F⁻, to give M(III) with 2 × fluoride, at a net charge of +1", "Binding of L, with a charge of −1, to give Cr(III) with 2 × L, at a net charge of +1", "Binding of F⁻, to give Cr(III) with n × fluoride, at a net charge of +3 − n"], "method": {"solvent": "There are two models of the water, both inside a continuum. The fuller one gives each solute 12 explicit outer waters, beyond any that are bound to its centre. The other has no outer waters. The continuum has no hydrogen bonds, and hydrates small or highly charged ions too weakly, so without outer waters a reaction that neutralises charge is often too favourable by many powers of ten.", "structures": "The learned potential OrbMol-v2, with a cheap continuum and corrections from DFT, searched the number of bound waters, the donors, the protons' places, the shape and the conformation. The lowest forms were then relaxed in B3LYP-D4 by PySCF, in C-PCM water with SMD's radii, with def2-SVP on H to F, def2-TZVP on heavier atoms (less the main groups' f functions), and diffuse functions on N, chalcogens and halogens. They were ranked by their free energy in ωB97M-V, the main method, less 8 kJ/mol for each bound water, which is our estimate of its gain from outer waters. The lowest was given outer waters, as were any close second and any likely form with one or two more bound waters, which may last only among outer ones. The lowest of those was then taken, by that method and the potential's vibrations, or by DFT's own where those were in doubt. It's used in every method. The model with no outer waters uses the form from which that cluster was begun, which needn't be its own lowest. Except under its clusters, a species is described below as it is with no outer waters.", "outer_waters": "The learned potential searched about 250 arrangements of the outer waters on that form, and B3LYP-D4 relaxed the whole of the likeliest cluster in which the solute keeps its protons and ligands. Its vibrations are from one-sided differences of DFT's forces, less the potential's estimate of their anharmonic error. A solute X has the chemical potential of X(H₂O)₁₂, less that of (H₂O)₁₂ at a twelfth of the liquid's concentration. One minimum so stands for the liquid's many arrangements. Bound waters may come off as it relaxes, which leaves more than 12 outer ones, and those further ones are subtracted at water's own chemical potential. The solute's conformation isn't searched again among the waters, so it may keep an inner hydrogen bond that they would really open. A free ligand, or an ion with only water's ligands, usually has the mean of two or three independent searches. Any CCSD(T) value with outer waters is ωB97M-V's, plus what CCSD(T) changes in the reaction without them, in which each proton is for this counted as H₃O⁺ less H₂O. There is none if a species has another form among the waters.", "free_energies": "All methods share the terms for nuclear motion: a rigid rotor with B3LYP-D4's unscaled harmonic vibrations, from differences of its forces, with Grimme's free-rotor entropy for modes under about 100 cm⁻¹. Small imaginary wavenumbers, which waters' nearly free turns often give, count as real. The terms include the spin's multiplicity and the symmetry number, which for a complex and its clusters is that of its donors on the nearest ideal polyhedron, halved if it's chiral and its ligand isn't. A linear complex has the whole molecule's, if that is larger. Other forms, conformers and orbital degeneracy aren't counted. Solutes are at 1 mol/L, and water is the pure liquid.", "energies": "Final energies are single points by PySCF, in the def2-TZVPD basis with density fitting, in SMD's continuum of water at 25 °C, with SMD18's radii for Br and I and at least 2 Å for each metal. Elements past Kr have def2's scalar-relativistic core potentials, and there is no other relativity, no spin–orbit coupling and no counterpoise correction. The second continuum is C-PCM, with 1.2 times the van der Waals radii (1.32 Å for H, and at least 2.4 Å for metals) and no surface tensions. The values in a vacuum are on the same structures. There most ions with two or more negative charges don't bind their last electrons, which only the basis holds in. Open shells are unrestricted. Several fillings of the centre's open shell were tried where its levels lie close.", "water": "With outer waters, a water molecule's chemical potential is the step from (H₂O)₁₂ to (H₂O)₁₃, by the means of about 16 searches of each. Without them, it's that of one molecule in the continuum, at 55.34 mol/L.", "properties": "Charges, spins and Wiberg's bond orders are of ωB97M-V's orbitals in SMD, in intrinsic atomic orbitals that are built on the free atoms' Hartree–Fock orbitals. The frontier levels are that calculation's too, where the lowest empty one is often a diffuse state, and the dipole is about the centre of mass.", "tests": "Of 464 species that were searched again with twice the starts, 13 came out over 14 kJ/mol lower with outer waters, which is 2.5 powers of ten in a constant, and 13 as much higher. The largest fall was 25 kJ/mol. Of 925 searches of outer waters on ions that had several, 1 ended over 25 kJ/mol above their middle one, or the lower of two. Such a stray is left out, but wouldn't be noticed in a complex with a ligand, which nearly always has only one. In 189 reactions with no outer waters, ωB97M-V/def2-QZVPPD was 2.9 kJ/mol from the main method on average (4.2% of their free energies' mean size). In 189 reactions with no outer waters, ωB97M-V by Psi4 was 0.9 kJ/mol from the main method on average (1.3% of their free energies' mean size).", "runs": "The runs below include those on rival forms, whose warnings needn't apply to the forms that are used."}, "results": [{"model": "with 12 outer waters", "equation": "[CrF(H₂O)₅]²⁺ + F⁻ ⇌ [CrF₂(H₂O)₄]⁺ + H₂O", "known_error": "Against 553 binding constants that were measured, or follow from measured constants, ωB97M-V's values with 12 outer waters were 2.5 powers of ten off on average (50% of their mean size), with a mean error of +1.8. The other methods' average misses were: PBE0-D3(BJ) 3.3, r²SCAN-D4 2.9, CCSD(T) 2.5 (on 131). Between like-charged cases that differ only in the ion or the ligand, the 2741 changes were off by 67% of their measured mean size, and 92% of the 1754 of a power of ten or more had the right sign. Within one oxidation state, the 2708 changes were off by 67% of their measured mean size, and 92% of the 1736 of a power of ten or more had the right sign. The check of ωB97M-V, whose marks were 2 powers of ten, 50% and 85%, was missed. For the 270 with a ligand that we class, like this one, as binding by one donor, the mean error was +0.3, with a standard deviation of 1.9. For the 137 with this case's charges, the mean error was +1.3, with a standard deviation of 2.0. For the 16 with this ion, the mean error was +0.8, with a standard deviation of 3.0. For the 44 with this ligand, the mean error was +0.1, with a standard deviation of 1.5.", "scatter": "Independent searches of one solute's outer waters scatter by about 6 kJ/mol, which here is a standard deviation of about 1.5 in the value.", "log₁₀ K of binding": {"ωB97M-V": 3.1, "PBE0-D3(BJ)": 3.0, "r²SCAN-D4": 2.9}, "agreement": "The 3 methods agree in sign, and span 0.2, or 6% of ωB97M-V's value. They share the structures and the model of the water, whose errors aren't in that spread."}, {"model": "with no outer waters", "equation": "[CrF(H₂O)₅]²⁺ + F⁻ ⇌ [CrF₂(H₂O)₄]⁺ + H₂O", "known_error": "Against 553 binding constants that were measured, or follow from measured constants, ωB97M-V's values with no outer waters were 9.3 powers of ten off on average (185% of their mean size), with a mean error of +9.3. The other methods' average misses were: PBE0-D3(BJ) 10.0, r²SCAN-D4 10.1, LC-ωPBE-D3(BJ) 10.4, CCSD(T) 9.1 (on 188). Between like-charged cases that differ only in the ion or the ligand, the 2741 changes were off by 121% of their measured mean size, and 93% of the 1754 of a power of ten or more had the right sign. Within one oxidation state, the 2708 changes were off by 120% of their measured mean size, and 93% of the 1736 of a power of ten or more had the right sign. The check of ωB97M-V, whose marks were 2 powers of ten, 50% and 85%, was missed. For the 270 with a ligand that we class, like this one, as binding by one donor, the mean error was +6.9, with a standard deviation of 5.1. For the 137 with this case's charges, the mean error was +7.7, with a standard deviation of 4.2. For the 16 with this ion, the mean error was +14.1, with a standard deviation of 9.2. For the 44 with this ligand, the mean error was +14.4, with a standard deviation of 3.7.", "log₁₀ K of binding": {"ωB97M-V": 21.1, "PBE0-D3(BJ)": 21.0, "r²SCAN-D4": 22.3, "LC-ωPBE-D3(BJ)": 20.1}, "agreement": "The 4 methods agree in sign, and span 2.2, or 10% of ωB97M-V's value. They share the structures and the model of the water, whose errors aren't in that spread.", "in_another_continuum": {"ωB97M-V in C-PCM": 25.9}}], "free_energy's_parts_kJ_per_mol": {"ωB97M-V energy in a vacuum": -1105.4, "ωB97M-V SMD solvation": 989.9, "B3LYP-D4 nuclear motion, with spin and symmetry": -5.1, "total with no outer waters": -120.6, "ωB97M-V change to the model with outer waters": 103.0, "total with 12 outer waters": -17.6}, "species": [{"species": "[CrF(H₂O)₅]²⁺", "spin": "quartet", "spins_tried": ["quartet"], "ωB97M-V_⟨S²⟩": 3.763, "coordination_number": 6, "shape": "octahedral", "opposite_each_other": ["F and H₂O", "H₂O and H₂O", "H₂O and H₂O"], "bonds_to_the_centre": [{"donor": "F", "B3LYP-D4_lengths_Å": [1.823], "ωB97M-V_bond_orders": [0.59]}, {"donor": "H₂O", "B3LYP-D4_lengths_Å": [2.005, 2.006, 2.019, 2.02, 2.04], "ωB97M-V_bond_orders": [0.35, 0.35, 0.34, 0.34, 0.29]}], "ωB97M-V_charges_e": {"Cr": 1.63, "F": -0.63, "H₂O, on average": 0.2}, "ωB97M-V_spin_on_the_centre": 2.89, "most_positive_proton": {"on": "O", "ωB97M-V_charge_e": 0.452, "B3LYP-D4_bond_length_Å": 0.974}, "ωB97M-V_levels_eV": {"highest filled": -11.586, "lowest empty": -0.147}, "ωB97M-V_dipole_D": 9.66, "ωB97M-V_SMD_solvation_energy_kJ_per_mol": -1003.8, "B3LYP-D4_zero_point_energy_kJ_per_mol": 336.7, "symmetry_number": 4, "searched": {"relaxations by the learned potential": 264, "constitutions ranked by DFT": 7, "forms that DFT began to relax": 5}, "its_clusters_with_outer_waters": [{"hydrogen_bonds_given_to_the_outer_waters": 10, "hydrogen_bonds_taken_from_them": 3, "ωB97M-V_charge_on_them_e": 0.75, "B3LYP-D4_bonds_to_the_centre_Å": {"F": [1.871], "H₂O": [1.999, 2.001, 2.002, 2.019, 2.047]}, "ωB97M-V_chemical_potential_less_that_with_no_outer_waters_kJ_per_mol": -67.9}]}, {"species": "F⁻", "spin": "singlet", "ωB97M-V_most_negative_donor's_charge_e": -1.0, "ωB97M-V_levels_eV": {"highest filled": -10.196, "lowest empty": 3.901}, "ωB97M-V_dipole_D": 0.0, "ωB97M-V_SMD_solvation_energy_kJ_per_mol": -358.7, "B3LYP-D4_zero_point_energy_kJ_per_mol": 0.0, "symmetry_number": 1, "its_clusters_with_outer_waters": [{"hydrogen_bonds_given_to_the_outer_waters": 0, "hydrogen_bonds_taken_from_them": 5, "ωB97M-V_charge_on_them_e": -0.36, "ωB97M-V_chemical_potential_less_that_with_no_outer_waters_kJ_per_mol": -73.5}, {"hydrogen_bonds_given_to_the_outer_waters": 0, "hydrogen_bonds_taken_from_them": 4, "ωB97M-V_charge_on_them_e": -0.35, "ωB97M-V_chemical_potential_less_that_with_no_outer_waters_kJ_per_mol": -68.4}, {"hydrogen_bonds_given_to_the_outer_waters": 0, "hydrogen_bonds_taken_from_them": 4, "ωB97M-V_charge_on_them_e": -0.33, "ωB97M-V_chemical_potential_less_that_with_no_outer_waters_kJ_per_mol": -70.5}]}, {"species": "[CrF₂(H₂O)₄]⁺", "spin": "quartet", "spins_tried": ["quartet"], "ωB97M-V_⟨S²⟩": 3.762, "coordination_number": 6, "shape": "octahedral", "opposite_each_other": ["F and F", "H₂O and H₂O", "H₂O and H₂O"], "bonds_to_the_centre": [{"donor": "F", "B3LYP-D4_lengths_Å": [1.858, 1.858], "ωB97M-V_bond_orders": [0.49, 0.49]}, {"donor": "H₂O", "B3LYP-D4_lengths_Å": [2.032, 2.033, 2.033, 2.033], "ωB97M-V_bond_orders": [0.32, 0.32, 0.32, 0.32]}], "ωB97M-V_charges_e": {"Cr": 1.62, "F, on average": -0.68, "H₂O, on average": 0.19}, "ωB97M-V_spin_on_the_centre": 2.86, "most_positive_proton": {"on": "O", "ωB97M-V_charge_e": 0.445, "B3LYP-D4_bond_length_Å": 0.973}, "ωB97M-V_levels_eV": {"highest filled": -10.93, "lowest empty": 0.231}, "ωB97M-V_dipole_D": 0.11, "ωB97M-V_SMD_solvation_energy_kJ_per_mol": -341.8, "B3LYP-D4_zero_point_energy_kJ_per_mol": 273.9, "symmetry_number": 8, "searched": {"relaxations by the learned potential": 264, "constitutions ranked by DFT": 7, "forms that DFT began to relax": 6}, "B3LYP-D4_harmonic_wavenumbers_cm⁻¹": "78i 19i 124 128 145 150 151 153 176 186 188 211 220 357 393 423 424 493 504 511 521 525 552 665 686 696 745 1566 1570 1585 1586 3720 3720 3721 3725 3792 3793 3794 3794", "B3LYP-D4_atoms_Å": "Cr 0.000 0.000 0.000; F 1.734 0.554 -0.376; F -1.733 -0.554 0.377; O -0.508 1.904 0.497; O -0.528 0.363 -1.929; O 0.532 -0.362 1.928; O 0.506 -1.905 -0.497; H -1.240 1.994 1.132; H 0.214 2.466 0.830; H -1.459 0.605 -2.081; H 0.007 1.029 -2.395; H 1.472 -0.567 2.078; H 0.024 -1.055 2.386; H 1.245 -1.995 -1.124; H -0.214 -2.462 -0.841", "its_clusters_with_outer_waters": [{"hydrogen_bonds_given_to_the_outer_waters": 7, "hydrogen_bonds_taken_from_them": 4, "ωB97M-V_charge_on_them_e": 0.43, "B3LYP-D4_bonds_to_the_centre_Å": {"F": [1.876, 1.918], "H₂O": [1.986, 2.011, 2.038, 2.044]}, "ωB97M-V_chemical_potential_less_that_with_no_outer_waters_kJ_per_mol": -44.7}], "the_first_cluster's_B3LYP-D4_atoms_Å": "Cr 0.000 0.000 0.000; F 1.582 0.923 -0.571; F -1.507 -0.922 0.630; O -0.542 1.587 1.110; O -0.935 0.760 -1.578; O 1.038 -0.701 1.615; O 0.538 -1.642 -1.082; H -1.538 1.749 1.132; H -0.126 2.422 0.780; H -1.908 0.665 -1.756; H -0.475 0.677 -2.468; H 1.891 -0.256 1.750; H 1.236 -1.682 1.553; H 1.260 -1.438 -1.729; H -0.214 -2.062 -1.602; O -3.129 2.045 1.143; H -3.618 1.209 1.100; H -3.328 2.507 0.290; O 1.317 -3.273 1.082; H 1.139 -3.008 0.156; H 2.211 -3.649 1.076; O -3.536 0.759 -2.258; H -3.675 1.700 -1.979; H -3.595 0.755 -3.226; O -3.489 -1.705 -0.956; H -2.831 -1.435 -0.274; H -3.680 -0.863 -1.422; O -1.403 -1.419 -4.855; H -1.064 -2.018 -5.537; H -1.457 -1.964 -4.032; O -3.505 3.268 -1.268; H -2.633 3.660 -1.566; H -4.172 3.962 -1.381; O -0.279 3.188 -4.453; H -0.944 3.228 -5.156; H -0.086 2.227 -4.336; O -1.479 -2.706 -2.428; H -1.498 -3.675 -2.428; H -2.294 -2.413 -1.929; O 0.853 3.483 -0.224; H 1.493 4.103 0.158; H 1.363 2.687 -0.490; O -1.140 4.245 -2.045; H -0.427 4.006 -1.413; H -0.855 3.862 -2.909; O 2.438 -0.507 -2.640; H 2.423 0.156 -1.914; H 3.365 -0.754 -2.776; O 0.224 0.535 -3.937; H -0.306 -0.190 -4.359; H 1.096 0.149 -3.704"}], "run_times": ["a search by a learned potential (OrbMol-v2, with a cheap continuum), with single points by B3LYP-D4 in C-PCM water in PySCF, 3 runs (3 to 17 atoms): 18 to 128 s each on 8 vCPUs (AMD EPYC, Intel Xeon).", "relaxation of the likeliest forms by B3LYP-D4 in C-PCM water, in PySCF, 2 runs (15 to 17 atoms): 244 to 336 s each on 8 vCPUs (AMD EPYC).", "a search by a learned potential (OrbMol-v2, with a cheap continuum), with single points and forces by B3LYP-D4 in C-PCM water in PySCF, 2 runs (15 to 17 atoms): 141 to 213 s each on 8 vCPUs (AMD EPYC).", "relaxation of the likeliest forms by B3LYP-D4 in C-PCM water, in PySCF (3 atoms): 17 s on 4 vCPUs (AMD EPYC).", "vibrations by B3LYP-D4 in C-PCM water, in PySCF (3 atoms): 5 s on 4 vCPUs (AMD EPYC).", "def2-TZVPD single points in PySCF, in four functionals in SMD water, and in ωB97M-V also in C-PCM and a vacuum, 8 runs (1 to 17 atoms): 8 to 492 s each on 4 vCPUs (AMD EPYC).", "vibrations by B3LYP-D4 in C-PCM water, in PySCF, 2 runs (15 to 17 atoms): 216 to 254 s each on 16 vCPUs (AMD EPYC, Intel Xeon).", "a search of outer waters by a learned potential (OrbMol-v2, with a cheap continuum), 5 runs (37 to 53 atoms): 409 to 1,135 s each on 32 vCPUs (AMD EPYC, Intel Xeon).", "relaxation with outer waters by B3LYP-D4 in C-PCM water, in PySCF, 5 runs (37 to 53 atoms): 219 to 1,090 s each on 16 vCPUs (AMD EPYC).", "vibrations with outer waters by B3LYP-D4 in C-PCM water, in PySCF, 9 runs (37 to 53 atoms): 590 to 1,608 s each on 32 vCPUs (AMD EPYC, Intel Xeon).", "def2-TZVPD single points in PySCF, in three functionals in SMD water, 2 runs (51 to 53 atoms): 1,313 to 1,425 s each on 16 vCPUs (AMD EPYC).", "single point by B3LYP-D4 in C-PCM water, in PySCF (1 atoms): 10 s on 4 vCPUs (AMD EPYC).", "def2-TZVPD single points in PySCF, in three functionals in SMD water, 3 runs (37 atoms): 510 to 528 s each on 8 vCPUs (AMD EPYC)."]}